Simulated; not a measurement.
{"formula": "Sc2AsTe", "space_group": "P6_3/mmc", "property": "electron–phonon coupling and superconductivity", "method": {"name": "Harmonic phonons and their coupling to the electrons by linear response in PBEsol, with spin–orbit coupling, and then the isotropic Eliashberg equations, with an assumed μ* of 0.13, the conventional value (arXiv:cond-mat/9604124), which we take at the phonons' root mean square energy", "program": "dft", "known_error": "In our tests on 11 heavy superconductors it gave 0.4 to 3.4 times the measured transition temperatures, and typically 0.8 times."}, "notes": ["The mesh of phonons stands for a supercell 12 Å wide. The electrons' smearing of 0.4 eV, with which the phonons were calculated, can hide a weak charge-density wave. For the sums over the Fermi surface, the phonons and their coupling were interpolated onto a much denser mesh.", "A transition temperature of zero means that none was found down to 0.1 K.", "It's in PBEsol since we don't run r²SCAN's linear response with spin–orbit coupling."], "caution": "Some of these results are doubtful; see the notes after them.", "structure": {"cell": {"a": 3.976, "c": 13.342}, "sites": [["Sc", "4f", "1/3", "2/3", 0.6075], ["As", "2a", 0, 0, 0], ["Te", "2c", "1/3", "2/3", 0.25]], "relaxed_in": "r²SCAN", "starting_structure": "a guess, made by putting other elements into another crystal's structure, and relaxing or resizing it with learned potentials"}, "values": {"electron_phonon_coupling_lambda": 0.21, "lambda_by_the_element_that_moves": {"Sc": 0.11, "As": 0.04, "Te": 0.05}, "three_lowest_branches_share_of_lambda_percent": 14, "most_strongly_coupled_share_of_the_zone_that_gives_half_of_lambda_percent": 42, "superconducting_temperature_K": 0.0, "superconducting_temperature_at_other_mu_star_K": {"0.10": 0, "0.16": 0}, "superconducting_temperature_anisotropic_K": 0.0, "sommerfeld_coefficient_with_phonon_enhancement_mJ_per_K2_per_mol_of_formula_units": 5.9, "states_of_both_spins_at_fermi_level_per_eV_per_atom": 0.52, "plasma_energy_eV": 3.3, "root_mean_square_fermi_speed_1e6_m_per_s": 0.42, "coupling_weighted_logarithmic_mean_phonon_energy_meV": 20, "coupling_weighted_root_mean_square_phonon_energy_meV": 23, "lambda_times_mean_square_phonon_energy_meV2": 110, "phonon_energy_below_which_half_of_lambda_lies_meV": 24, "highest_phonon_energy_meV": 33}, "ground_state": {"method": "r²SCAN", "program": "dft", "energy_above_hull_meV_per_atom": 0, "magnetic_order": "none"}, "notes_on_the_results": {"notes": ["The values aren't for the structure given, but for the one to which it relaxes again in PBEsol without spin–orbit coupling, where its volume is 3.7% smaller.", "With an eighth of the points on the mesh for the Fermi surface, λ comes out within 1%. The full mesh's density of states is within 3% of the converged one. The phonons' own mesh wasn't refined. The phonons were calculated directly at none of the wavevectors that would double the primitive cell, so an instability there could be missed.", "The remaining notes are on the crystal's structure and ground state.", "Learned potentials relaxed some other structures of this formula and put them higher, and DFT didn't calculate them, so one may still be lower."]}, "run_times": {"this_property": ["PBEsol single point, 2 runs (8 atoms): 5 s (72 k-points) and 14 s (676 k-points) on 4 vCPUs (AMD EPYC).", "PBEsol relaxation (8 atoms, 300 k-points, 5 steps): 11 s on 4 vCPUs (AMD EPYC).", "PBEsol+SOC DFPT electron–phonon coupling with its ground state, Boltzmann resistivity and Eliashberg equations (8 atoms, 243 k-points, 9-point q-mesh, 4,608-point fine k- and q-mesh): 40 min on 60 vCPUs (Intel Xeon).", "Together these used 40 vCPU-hours."]}}